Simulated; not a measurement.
{"formula": "Ag12Au3In", "space_group": "P4/mmm", "property": "optical response and colour of a metal", "method": {"name": "r²SCAN", "program": "dft", "known_error": "In our tests on 21 metals, its reflectance near 633 nm missed the measured one by 4 percentage points in the median, but by 19 to 28 in copper, TiN and AuAl₂, and in an earlier test by 38 in VN."}, "notes": ["The spectrum is that of independent particles, without local fields or spin–orbit coupling. The free electrons' damping isn't calculated, but taken as 0.1 eV. The transitions between bands are smeared by 0.1 eV, and their lifetimes, which would smooth peaks and dips, are left out.", "A reflectance is a flat surface's at normal incidence, and the colour is that of its mirror reflection in daylight. They and ε are means over polarisations. The film is free-standing and has that mean ε, and the sunlight is AM1.5G. The sphere is far smaller than the wavelength, and a value for a range is a mean over photon energy.", "r²SCAN puts the filled d bands of Ag too high, so any transitions from them begin too low, in a true metal by some tenths of an eV.", "The lowest plasmon is taken as the first energy at which ε₁ rises through zero with an ε₂ under 2, or under 5 if that zero is sharp."], "values": {"unscreened_plasma_energy_of_free_electrons_eV": 7.42, "least_unscreened_plasma_energy_over_polarisations_eV": 7.24, "polarisation_of_plasmon_and_onset": "none, as they are those of the mean ε", "lowest_plasmon_eV": null, "interband_onset_eV": null, "reflectance_percent": {"450 nm": 81, "550 nm": 90, "633 nm": 90, "650 nm": 90}, "permittivity_at_633_nm": {"ε1": -19, "ε2": 4.9}, "interband_ε2": {"0.5 eV": 103, "0.75 eV": 35, "1 eV": 17, "1.25 eV": 8.4, "1.5 eV": 5.0, "2 eV": 3.8, "3 eV": 2.3, "5 eV": 4.0}, "plasmonic_quality_−ε1/ε2_at_633_nm": 3.9, "colour_CIELAB": {"L*": 96, "a*": -2, "b*": 7, "C*": 7}, "sunlight_absorbed_by_an_opaque_piece_percent": 12, "daylight_through_a_10_nm_film_percent": 48, "width_of_hyperbolic_range_eV": 0.0, "absorption_of_a_small_sphere_in_water_um2_per_um3": {"400 to 700 nm": 39, "700 to 1350 nm": 0.98}, "mean_interband_ε2_from_800_to_2500_nm": 26}, "structure": {"cell": {"a": 4.134, "c": 16.445}, "sites": [["Ag", "1a", 0, 0, 0], ["Ag", "1b", 0, 0, 0.5], ["Ag", "2g", 0, 0, 0.2469], ["Ag", "4i", 0, 0.5, 0.1233], ["Ag", "4i", 0, 0.5, 0.3708], ["Au", "1c", 0.5, 0.5, 0], ["Au", "2h", 0.5, 0.5, 0.2461], ["In", "1d", 0.5, 0.5, 0.5]], "relaxed_in": "r²SCAN", "starting_structure": "a calculated one from the Alexandria database"}, "ground_state": {"method": "r²SCAN", "program": "dft", "energy_above_hull_meV_per_atom": 14, "magnetic_order": "none"}, "notes_on_the_results": {"notes": ["The free electrons' plasma energy is 7.42 eV (7.5 across c and 7.2 along c). The mean ε₁ first rises through zero at 6.74 eV, but with an ε₂ of 2.6 that is too damped to count as a plasmon. With such a loss a zero counts only if its width is under a fifth of its energy, and this one's width is more than that energy. The mean ε has no plasmon up to 23 eV.", "Up to 8 eV, the mean ε₂ of the transitions between bands has a local peak of 5.2 at 3.7 eV. It is already over 1 at 0.3 eV, the lowest energy that is looked at, so no onset is given.", "Between 0.5 and 5 eV, a small sphere of it in water absorbs with its most prominent peak at 2.92 eV, where its cross-section for each volume is 151 μm² per μm³ and ε is −3.8 + 1.9i. The sphere's plasmon needs ε₁ near −3.5 and a small ε₂."]}, "run_times": {"this_property": ["r²SCAN single point with independent-particle optics (16 atoms, 256 k-points, 128-point k-mesh for the optics, 239 bands, k·p interpolation between the k-points): 4.5 min on 4 vCPUs (Intel Xeon)."]}}